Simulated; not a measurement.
{"formula": "NbFe4Ir", "space_group": "F-43m", "property": "magnetic ground state among collinear orders", "method": {"name": "r²SCAN", "program": "dft", "known_error": "On metals of V to Ni other than oxides and halides in our tests, it told rightly whether a magnet has a net moment or is an antiferromagnet in 82 of 96, made strong magnets' net moments 14% too large on average, and gave moments to 13 of 22 that have no magnetic order. Its competing phases and elements may have used any of our builds. Put on one zero, their energies agreed within 0.13 meV per atom in nine of ten, but about one magnetic run in fifty ended in another state."}, "notes": ["The moments are spins alone, and a site's is that within a sphere whose radius is about 0.4 of its atom's shortest bond.", "The values with spin–orbit coupling rest on a further run, with no atom moved and the spins started along c. All the others leave it out.", "Moments that are too large can reverse the polarisation's sign, as they do in iron.", "r²SCAN puts the magnetic metals Cr, Fe and Co too low in energy beside many of their compounds, so one that has been made can seem unstable, most of all where that element is among its competing phases.", "In our tests r²SCAN made most magnetic metals' net moments too large, a few by over half. A weak moment can be several times too large, and even a large one may not be real."], "caution": "Some of these results are doubtful; see the notes after them.", "structure": {"cell": {"a": 6.784}, "sites": [["Nb", "4a", 0, 0, 0], ["Fe", "16e", 0.6248, 0.6248, 0.6248], ["Ir", "4c", 0.25, 0.25, 0.25]], "relaxed_in": "r²SCAN", "starting_structure": "a calculated one from the Alexandria database"}, "values": {"magnetic_order": "ferrimagnetic", "kind_of_order_is_decided_in_this_method": true, "net_moment_μB_per_formula_unit": 9.99, "magnetisation_T": 1.49, "site_moments_μB": {"Nb": -0.62, "Fe": 2.65, "Ir": 0.64}, "spin_polarisation_at_fermi_level_percent": -53, "with_spin_orbit": {"sizes_of_spin_moments_μB": {"Nb": 0.63, "Fe": 2.64, "Ir": 0.64}, "net_spin_moment_μB_per_formula_unit": 9.96}, "without_it_on_the_same_k_points": {"sizes_of_spin_moments_μB": {"Nb": 0.63, "Fe": 2.65, "Ir": 0.66}, "net_spin_moment_μB_per_formula_unit": 10.01}, "list_of_orders": [{"order": "parallel spins on Fe with Nb opposed", "energy_meV_per_magnetic_atom": 0}, {"order": "spins opposed in 1/4 of the Fe–Fe pairs at 2.40 Å and half at 4.15 Å", "energy_meV_per_magnetic_atom": 116}, {"order": "spins opposed in 1/3 of the Fe–Fe pairs at 2.40 Å and 2/3 at 4.15 Å", "energy_meV_per_magnetic_atom": 174}, {"order": "spins opposed in 2/3 of the Fe–Fe pairs at 2.40 Å and 1/3 at 4.15 Å", "energy_meV_per_magnetic_atom": 325}]}, "ground_state": {"method": "r²SCAN", "program": "dft", "energy_above_hull_meV_per_atom": 67}, "notes_on_the_results": {"notes": ["By their coarse meshes of k-points, the list's energies can be several meV off.", "The polarisation is averaged over about 0.1 eV, and is negative since it favours the minority spin.", "This is the lowest state found from nine collinear starts. The list's distances and energies, per Fe, are from rougher runs with fewer k-points, on the structure relaxed from parallel spins. With the two compared states relaxed and with the full k-points, the best other state whose large spins aren't parallel lies 108 meV per Fe higher. The list leaves out further states, from +193 up."]}}